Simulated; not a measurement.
{"layers_of": "O", "formula": "O", "series": "Only the coverage changes.", "face": "TiN(100)", "about": "Part of a network of reactions for the thermal atomic layer deposition of TiN on itself. The slab was cut from the crystal at rev-vdW-DF2's lattice (a = 4.230 Å), and is 6.4 Å thick, with its lowest 50% of atoms held and N and Ti outermost. In rev-vdW-DF2 it had the lowest surface energy of 6 endings with the film's own formula, of 6 low-index faces that aren't polar, each in its smallest cell. In rev-vdW-DF2's tests of this slab with Cl, CO and an adatom, a finer k-mesh than the energies' moved an energy of adsorption by up to 0.03 eV (1.4%), a wider cell (where the site was the same) by 0.010 eV (0.5%), and more held layers by 0.12 eV (6.2%), where the percentages are of those energies' mean size. Its low work function can bring the program's warning of density in the vacuum, but 7.5 Å more vacuum moved the energies of NH₃, NH₂ and Br by under 0.001 eV (0.1% of their binding). Vibrations are taken on a rigid slab, so by the reduced mass the stretch of a bond to one of its N, other than H's, can be a quarter or more too low.", "method": "Plane-wave PAW DFT in our DFT code. rev-vdW-DF2 made the structures and vibrations, from starts that learned potentials proposed, and r²SCAN+rVV10, optB88-vdW and RPBE are single points on those structures. optB88-vdW is close kin to rev-vdW-DF2, so their agreement shows little. RPBE has no dispersion, so it binds large fragments too weakly, to the slab and to each other. A star marks what is adsorbed. Energies are electronic, with no zero-point energy unless they say so. PET-MAD ran with D3 dispersion. The slab is Ti48N48, with its lowest 48 atoms held, in a cell of 1.07 nm² by 22.5 Å, with a dipole correction. Its k-mesh is 2×2 shifted for structures and 3×3 for energies, which are extrapolated from a Gaussian smearing of 0.2 eV. Each energy had a search for lower electronic states. rev-vdW-DF2's also tested for a magnet, and the other methods have spin only where it found one. Each layer is the lowest that was found with every copy whole and touching the slab, and with no atom of the slab over about 1.8 Å from its site. It has to repeat with the cell, so an order that doesn't fit is missed. Copies may not come within bonding distance, of about 1.25 single bonds, except by metal, Si or B atoms, or as bare P. Nothing here tests a layer against breaking up, or against a compound of the film.", "known_errors": ["Against 9 binding energies of H, O and small molecules on Ru, Rh and Ir, derived from measurements, the mean absolute error was 0.33 eV (29% of the mean size) in rev-vdW-DF2, 0.49 (43%) in r²SCAN+rVV10, 0.33 (29%) in optB88-vdW and 0.29 (25%) in RPBE. In rev-vdW-DF2, all of them were too strong. RPBE's error is mostly that of NH₃ and two alkanes, which it binds too weakly or not at all. In rev-vdW-DF2, 7 differences between them of over 0.2 eV (0.61 on average) were 25% off, and 100% had the right sign. So rev-vdW-DF2 missed our pass mark (0.2 eV and 25%, with differences under 50% off and 85% right in sign). Trends between faces are barely tested. No measured case had a halogen, a precursor or a large ligand, or was on Mo or a compound.", "Against the 7 densest layers seen in vacuum on Ru and Rh, the mean absolute error was 0.10 of a layer (17% of the mean size) in rev-vdW-DF2, 0.14 (23%) in r²SCAN+rVV10, 0.10 (17%) in optB88-vdW and 0.08 (14%) in RPBE. Ours end where one more molecule binds by under 30 kT, partly at assumed temperatures, and Cl's and Br's were 56% and 31% too dense in rev-vdW-DF2, though slow sticking may limit the measured ones. Against 2 measured falls of binding with coverage on Ru, the mean absolute error was 0.18 eV (41% of the mean size) in rev-vdW-DF2, 0.15 (34%) in r²SCAN+rVV10, 0.18 (40%) in optB88-vdW and 0.07 (16%) in RPBE. So rev-vdW-DF2 met our pass mark (20% in the layers, and 0.2 eV and 50% in the falls). No measured case was of a large ligand, or on Mo or a compound.", "For 42 random fragments and faces, a search twice as long from another seed differed by 0.010 eV a copy on average over 216 counts (4% of their mean change with coverage), and 0.24 at worst, where no atom of the slab had moved by over 0.8 Å. Where one had, it was 0.037 eV a copy on average over 69 counts (11% of their mean change with coverage), and 0.23 at worst.", "In 54 random cases with no spin in the narrower cells, VASP's r²SCAN+rVV10 gave the changes in a copy's mean energy with coverage within 0.011 eV of this program's on average (2.4% of their mean size), and 0.05 eV at worst."], "search": "At each count the learned potential PET-MAD began 64 to 80 relaxations, of ordered and random arrangements and of changes to the lowest. Another learned potential also ranked the lowest, with short anneals. DFT relaxed up to 4 of each count, and a lower one may exist.", "reaction": "½ O2(g) → O*", "how_to_read": "A further copy's energy is the mean for those added since the row before. Structures have z from the clean slab's highest atom. Only the last listed copy vibrates, with everything else still, and it needn't be a typical one.", "clean_face_in_rev-vdW-DF2": {"sides_Å": [[10.78, 0.0], [-4.15, 9.96]], "repeats_of_its_smallest_cell": 12, "work_function_eV": 3.17, "highest_atoms_Å": "Ti 2.91 7.05 -2.17; Ti 5.40 5.39 -2.17; Ti 7.89 3.73 -2.17; Ti -1.24 6.22 -2.17; Ti 1.25 4.56 -2.17; Ti 3.74 2.90 -2.17; Ti 6.23 1.24 -2.17; Ti 4.57 9.54 -2.17; Ti -0.40 2.08 -2.17; Ti 2.08 0.42 -2.17; Ti 0.42 8.71 -2.17; Ti 7.06 7.88 -2.17; N 2.50 9.13 -2.15; N 4.99 7.47 -2.14; N 7.48 5.81 -2.15; N -1.65 8.30 -2.14; N 0.84 6.64 -2.14; N 3.33 4.98 -2.15; N 5.82 3.32 -2.14; N 8.31 1.66 -2.14; N -0.82 4.15 -2.15; N 1.67 2.49 -2.15; N 4.16 0.83 -2.15; N 0.01 0.00 -2.14; Ti 2.50 9.13 -0.15; Ti 4.99 7.47 -0.15; Ti 7.48 5.81 -0.15; Ti -1.65 8.30 -0.15; Ti 0.84 6.64 -0.15; Ti 3.33 4.98 -0.15; Ti 5.82 3.32 -0.15; Ti 8.31 1.66 -0.15; Ti -0.82 4.15 -0.15; Ti 1.67 2.49 -0.15; Ti 4.16 0.83 -0.15; Ti 0.01 0.00 -0.15; N 2.91 7.05 0.00; N 5.40 5.39 0.00; N 7.89 3.73 0.00; N -1.23 6.22 0.00; N 1.25 4.56 0.00; N 3.74 2.90 0.00; N 6.23 1.24 0.00; N 4.57 9.54 0.00; N -0.41 2.07 0.00; N 2.08 0.41 0.00; N 0.42 8.71 0.00; N 7.06 7.88 0.00"}, "layers": [{"copies": 1, "per_nm²": 0.9, "each_further_copy_eV": {"rev-vdW-DF2": -3.04, "r²SCAN+rVV10": -3.29, "optB88-vdW": -3.21, "RPBE": -2.93, "range": "0.36 eV, 12% of their mean size (0.25 eV without RPBE)", "signs": "agree"}, "in_rev-vdW-DF2": {"copies_by_their_bonds": {"O to 1 Ti": 1}, "bonds_to_the_slab_Å": {"O–Ti": "1.65"}, "mean_bader_charge_e": -0.92, "work_function_eV": 4.08, "largest_move_of_a_slab_atom_Å": 0.62, "the_last_copy's_wavenumbers_cm-1": "168 170 823", "structure_Å": "O 6.65 9.96 2.12"}}, {"copies": 4, "per_nm²": 3.7, "each_further_copy_eV": {"rev-vdW-DF2": -2.7, "r²SCAN+rVV10": -2.92, "optB88-vdW": -2.87, "RPBE": -2.57, "range": "0.35 eV, 13% of their mean size (0.22 eV without RPBE)", "signs": "agree"}, "mean_of_all_copies_eV": {"rev-vdW-DF2": -2.79, "r²SCAN+rVV10": -3.01, "optB88-vdW": -2.95, "RPBE": -2.66}, "in_rev-vdW-DF2": {"copies_by_their_bonds": {"O to 1 Ti": 4}, "bonds_to_the_slab_Å": {"O–Ti": "1.63"}, "to_the_nearest_other_copy_Å": "4.33", "mean_bader_charge_e": -0.84, "work_function_eV": 6.49, "largest_move_of_a_slab_atom_Å": 0.62, "the_last_copy's_wavenumbers_cm-1": "161 162 854", "structure_Å": "O 0.05 0.06 2.10; O 7.53 5.77 2.10; O 2.44 9.16 2.10; O 3.29 4.92 2.10"}}, {"copies": 6, "per_nm²": 5.6, "each_further_copy_eV": {"rev-vdW-DF2": -2.1, "r²SCAN+rVV10": -2.29, "optB88-vdW": -2.27, "RPBE": -1.92, "range": "0.37 eV, 17% of their mean size (0.19 eV without RPBE)", "signs": "agree"}, "mean_of_all_copies_eV": {"rev-vdW-DF2": -2.56, "r²SCAN+rVV10": -2.77, "optB88-vdW": -2.73, "RPBE": -2.41}, "in_rev-vdW-DF2": {"copies_by_their_bonds": {"O to 1 Ti": 6}, "bonds_to_the_slab_Å": {"O–Ti": "1.62"}, "to_the_nearest_other_copy_Å": "3.21 to 4.15", "mean_bader_charge_e": -0.79, "work_function_eV": 7.63, "largest_move_of_a_slab_atom_Å": 0.63, "the_last_copy's_wavenumbers_cm-1": "156 161 870", "structure_Å": "O 7.39 5.87 2.07; O 2.59 9.06 2.07; O 0.01 0.00 2.10; O -0.72 4.09 2.07; O 3.33 4.98 2.10; O 4.07 0.89 2.07"}}, {"copies": 8, "per_nm²": 7.5, "each_further_copy_eV": {"rev-vdW-DF2": -1.58, "r²SCAN+rVV10": -1.77, "optB88-vdW": -1.76, "RPBE": -1.38, "range": "0.39 eV, 24% of their mean size (0.19 eV without RPBE)", "signs": "agree"}, "mean_of_all_copies_eV": {"rev-vdW-DF2": -2.31, "r²SCAN+rVV10": -2.52, "optB88-vdW": -2.48, "RPBE": -2.15}, "in_rev-vdW-DF2": {"copies_by_their_bonds": {"O to 1 Ti": 8}, "bonds_to_the_slab_Å": {"O–Ti": "1.61 to 1.62"}, "to_the_nearest_other_copy_Å": "3.13 to 3.99", "mean_bader_charge_e": -0.75, "work_function_eV": 8.42, "largest_move_of_a_slab_atom_Å": 0.65, "the_last_copy's_wavenumbers_cm-1": "150 163 886", "structure_Å": "O -0.59 4.24 2.09; O 8.19 1.73 2.03; O 3.33 4.98 2.10; O 2.50 8.87 2.09; O 4.16 1.08 2.09; O -1.53 8.22 2.03; O 7.25 5.71 2.09; O 6.65 9.95 2.08"}}, {"copies": 12, "per_nm²": 11.2, "mean_of_all_copies_eV": {"rev-vdW-DF2": -1.95, "r²SCAN+rVV10": -2.11, "optB88-vdW": -2.08, "RPBE": -1.63}, "in_rev-vdW-DF2": {"copies_by_their_bonds": {"O to 2 Ti": 6, "O to 1 N and 2 Ti": 4, "O to 1 Ti": 2}, "bonds_to_the_slab_Å": {"O–N": "1.46", "O–Ti": "1.64 to 2.11"}, "to_the_nearest_other_copy_Å": "2.70 to 3.14", "mean_bader_charge_e": -0.85, "work_function_eV": 6.49, "largest_move_of_a_slab_atom_Å": 1.36, "the_last_copy_is_bonded": "O to 2 Ti", "the_last_copy's_wavenumbers_cm-1": "288 364 653", "structure_Å": "O -0.93 4.22 2.00; O 3.57 6.68 1.18; O 1.85 4.10 1.18; O -3.01 9.20 1.84; O 3.59 1.21 1.77; O 6.91 6.19 1.77; O 4.46 4.22 1.85; O 6.96 2.56 1.90; O 5.17 9.08 1.18; O 0.25 1.71 1.18; O 2.39 9.20 2.00; O -0.51 7.53 1.90"}}], "denser_layers": "With 13 copies PET-MAD's relaxations left no such layer: one of the slab's atoms left its site (18 starts); two copies came within bonding distance (14 starts). DFT didn't try that count. So the last row is where the search ended, and a real layer may saturate before or after it.", "whether_the_methods_agree_on_further_copies": {"margin_eV": 0.05, "on_each_member's_sign": {"agree": 4, "disagree": 0}, "on_each_pair's_order": {"agree": 6, "disagree": 0}}, "doubts": ["Some of these results are doubtful; see the notes after them."], "notes_on_the_results": {"doubts": ["With 12 in the cell, atoms of the slab move by up to 1.4 Å, which the listed structures don't show. So those energies include a lifting of atoms or a rebuilding of the face, which wasn't searched for itself. They can lie several eV a cell above the lowest, so no further copy's energy is listed between such a row and the next."]}, "run_times": ["a search for a fragment's layers with the learned potential PET-MAD (110 atoms): 2,389 s on 16 vCPUs (AMD EPYC).", "anneals by molecular dynamics, and relaxations with a learned potential, and not DFT, 5 runs (97 to 108 atoms): 91 to 136 s each on one shared H100.", "relaxations with a learned potential, and not DFT, 5 runs (97 to 108 atoms): 1 to 2 s each on one shared H100.", "rev-vdW-DF2 relaxation of a slab in our DFT code, 19 runs (96 to 108 atoms): 44 to 149 s each on 16 vCPUs (AMD EPYC, Intel Xeon).", "rev-vdW-DF2 single point on a slab in our DFT code, with a search for lower electronic states, 7 runs (96 to 108 atoms): 50 to 835 s each on 16 vCPUs (AMD EPYC, Intel Xeon).", "r²SCAN+rVV10 single point on a slab in our DFT code, with a search for lower electronic states, 6 runs (96 to 108 atoms): 120 to 205 s each on 16 vCPUs (AMD EPYC).", "optB88-vdW single point on a slab in our DFT code, with a search for lower electronic states, 6 runs (96 to 108 atoms): 48 to 111 s each on 16 vCPUs (AMD EPYC, Intel Xeon).", "RPBE single point on a slab in our DFT code, with a search for lower electronic states, 6 runs (96 to 108 atoms): 43 to 137 s each on 16 vCPUs (AMD EPYC, Intel Xeon).", "rev-vdW-DF2 force constants of an adsorbate by finite differences in our DFT code, 5 runs (97 to 108 atoms): 82 to 194 s each on 16 vCPUs (AMD EPYC, Intel Xeon)."]}